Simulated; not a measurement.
{"formula": "Ca3In2As4", "space_group": "Pnnm", "property": "point defect", "of": {"defect": "Li on Ca's site", "site": ["Ca", "2a", 0, 0, 0]}, "method": {"name": "r²SCAN+rVV10 supercell at one k-point, searched from several starting structures in PBEsol, corrected for its size, and set against HSE06's band edges", "program": "VASP 6.6.1, with our DFT code for the band edges and the permittivity, and pydefect 0.10.1 for the correction", "known_error": "Twenty-four acceptors' levels were 0.26 eV from measured ones on average, and mostly too deep; formation energies were 0.5 eV off for Schottky and Frenkel pairs, nearly all in halides, and a like calculation of neutral oxygen vacancies was 0.8 eV off."}, "notes": ["Only the nearest neighbours are listed, so longer bonds may be left out."], "caution": "Some of these results are doubtful; see the notes after them.", "structure": {"cell": {"a": 6.606, "b": 16.095, "c": 4.314}, "sites": [["Ca", "2a", 0, 0, 0], ["Ca", "4g", 0.2779, 0.1954, 0], ["In", "4g", 0.14, 0.4117, 0], ["As", "4g", 0.2289, 0.827, 0], ["As", "4g", 0.2576, 0.5708, 0]], "relaxed_in": "r²SCAN+rVV10", "starting_structure": "a calculated one from the Materials Project"}, "values": {"host_band_gap_eV": 0.88, "stable_charges": [0, -1], "transition_levels": [{"charges": "0/-1", "above_valence_band_eV": 0.01, "below_conduction_band_eV": 0.86, "kind": "shallow acceptor"}], "formation_energy_with_fermi_level_at_valence_band_top_eV": {"0": 0.51, "-1": 0.52}, "formation_energy_with_fermi_level_in_mid_gap_eV": 0.09, "growth_for_these_energies": {"favours_the_defect": "most", "chemical_potentials_from_elements_at_0_K_eV": {"Li": -1.06, "Ca": -2.59}, "in_equilibrium_with": ["solid InAs from the Materials Project", "solid Li₂As from our own calculations", "solid LiAs from the Materials Project"]}}, "ground_state": {"method": "r²SCAN+rVV10", "program": "our DFT code", "energy_above_hull_meV_per_atom": 0, "magnetic_order": "none"}, "notes_on_the_results": {"notes": ["Charges from +1 to −1 were calculated, in a supercell of 72 atoms whose images lie 10.9 Å apart. There, at one mean-value k-point, away from Γ, VASP relaxed nine defect structures with PBEsol, and then, with r²SCAN+rVV10, the best at each charge that the defect held. A relaxation stops, often at its first step in the second functional, once it is predicted to gain under 4 meV more in the first or 8 meV in the second, and that gain is counted. One that runs out of steps may have up to 50 meV left. The size correction (after Kumagai and Oba) uses a static permittivity of 16 to 24 by axis. Of two sites it is on the one that is lowest at a charge of −1, by 0.07 eV in PBEsol. Its other charges were started only there, and on another site its levels may differ.", "Aligned by the mean electrostatic potential, HSE06's valence-band top lies 0.13 eV below r²SCAN+rVV10's, and its conduction-band bottom 0.10 eV above r²SCAN+rVV10's, whose gap is 0.65 eV with the supercell's settings. Unless it is said below, a deep level stays put while those edges move, so its depth changes by that edge's shift.", "The level (0/−1) is shallow: no deeper state of its hole was found by a search that began in PBEsol, and a hydrogen-like model with a calculated band mass of 0.27 free-electron masses binds it by roughly 0.01 eV.", "At a charge of −1, it has 6 As at 2.81 to 3.31 Å and 4 In at 3.42 to 3.46 Å, where Ca had 6 As at 2.92 to 3.17 Å and 4 In at 3.51 Å.", "With the Fermi level at the valence-band top, the formation energy is 1.06 eV at a charge of +1. By these runs that charge is never stable, and in a larger cell the defect may not keep it.", "With the Fermi level less than 0.35 eV below the conduction-band bottom its energy is below zero, so it would form until it had pushed the Fermi level back.", "The remaining notes are on the crystal's structure and ground state.", "Learned potentials relaxed some other structures of this formula and put them higher, and DFT didn't calculate them, so one may still be lower.", "At its size, the gap in r²SCAN+rVV10 is typically 20 to 40% too narrow, by our tests, and can be under half the real one."]}, "run_times": {"this_property": ["Our DFT code, r²SCAN single point, 2 runs (18 atoms): 15 s (24 k-points) and 22 s (84 k-points) on 4 vCPUs (AMD EPYC).", "Our DFT code, r²SCAN single point with band energies (18 atoms, 48 k-points, bands at 90 k-points): 24 s on 16 vCPUs (AMD EPYC).", "Our DFT code, r²SCAN single point with band energies (18 atoms, 48 k-points, bands at 4 k-points): 20 s on 4 vCPUs (AMD EPYC).", "Our DFT code, HSE06 single point with band energies (18 atoms, 32 k-points, bands at 1 k-point): 1.9 min on 32 vCPUs (Intel Xeon).", "Our DFT code, r²SCAN single point with band energies (18 atoms, 64 k-points, bands at 4 k-points): 21 s on 4 vCPUs (AMD EPYC).", "Our DFT code, r²SCAN DFPT Γ-point phonons, permittivity and Born charges with their ground state (18 atoms, 84 k-points, further k-points of its own for the field's response): 8.8 min on 16 vCPUs (Intel Xeon).", "pydefect, finite-size charge corrections, 9 runs: 2 to 3 s each on 4 vCPUs (AMD EPYC), summing to 19 s.", "Its runs, timed or not, include those on the perfect crystal, and any on an element, but not those behind its hull of competing phases."]}}